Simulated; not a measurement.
{"series": "Responses to fields and strains: Fluorite oxides with 1 Ba on cation sites and 1 anion vacancy, in a cell of 32 formula units, as a (001) film at +2% strain", "what_changes": "the host", "about": "These values are gathered from the members' own records, and the series may have further members that aren't given here. A pair of members is compared in the methods that have both. The methods disagree on it if two put it in opposite orders, each by more than any stated margin, and it's otherwise too close to tell if one is within that margin. Signs are counted likewise. A percentage is null where the mean size is within the margin. Agreement between methods doesn't show that they're right.", "quantities": [{"quantity": "the polar phase's static permittivity normal to the film", "methods_and_checks": ["DFT, for one domain at 0 K, from structures that the learned potential PET-MAD proposed. Each functional has its own relaxations. Against measurements, the static permittivity of stress-free cells in r²SCAN+rVV10 had errors of −31 to +145% (8 values) in HfO2 and its alloys and −11 to +27% (6 values) in ZrO2 and its alloys."], "members": [{"member": "Hf0.5Zr0.5O2", "r²SCAN+rVV10": 27.2, "r²SCAN": 28.9, "PBEsol": 28.2, "LDA": 25.9}, {"member": "HfO2", "r²SCAN+rVV10": 24.6, "r²SCAN": 26.6, "PBEsol": 25.9, "LDA": 23.6}, {"member": "ZrO2", "r²SCAN+rVV10": 29.9, "r²SCAN": 31.4, "PBEsol": 31.0, "LDA": 28.4}], "agreement": {"margin": 0.3, "all methods": {"on_each_member's_sign": {"agree": 3, "disagree": 0}, "on_each_pair's_order": {"agree": 3, "disagree": 0}}, "r²SCAN against r²SCAN+rVV10": {"on_each_member's_sign": {"agree": 3, "disagree": 0}, "on_each_pair's_order": {"agree": 3, "disagree": 0}, "mean_difference": 1.73, "mean_absolute_difference_as_percent_of_the_mean_size": 6.4, "mean_absolute_difference_in_changes_between_members_as_percent_of_their_mean_size": 9.4}, "PBEsol against r²SCAN+rVV10": {"on_each_member's_sign": {"agree": 3, "disagree": 0}, "on_each_pair's_order": {"agree": 3, "disagree": 0}, "mean_difference": 1.13, "mean_absolute_difference_as_percent_of_the_mean_size": 4.2, "mean_absolute_difference_in_changes_between_members_as_percent_of_their_mean_size": 5.7}, "LDA against r²SCAN+rVV10": {"on_each_member's_sign": {"agree": 3, "disagree": 0}, "on_each_pair's_order": {"agree": 3, "disagree": 0}, "mean_difference": -1.27, "mean_absolute_difference_as_percent_of_the_mean_size": 4.7, "mean_absolute_difference_in_changes_between_members_as_percent_of_their_mean_size": 9.4}}}, {"quantity": "the polar phase's e33, in C/m²", "methods_and_checks": ["DFT, for one domain at 0 K, from structures that the learned potential PET-MAD proposed. Each functional has its own relaxations. Signs are for an axis along the polarisation, as counted from the fluorite structure. This quantity wasn't checked against measurements in HfO2 or ZrO2."], "members": [{"member": "Hf0.5Zr0.5O2", "r²SCAN+rVV10": -2.14, "r²SCAN": -2.23, "PBEsol": -2.06, "LDA": -2.14}, {"member": "HfO2", "r²SCAN+rVV10": -2.09, "r²SCAN": -2.34, "PBEsol": -2.05, "LDA": -2.03}, {"member": "ZrO2", "r²SCAN+rVV10": -2.18, "r²SCAN": -2.13, "PBEsol": -2.11, "LDA": -2.26}], "agreement": {"margin": 0.015, "all methods": {"on_each_member's_sign": {"agree": 3, "disagree": 0}, "on_each_pair's_order": {"agree": 0, "disagree": 3}}, "r²SCAN against r²SCAN+rVV10": {"on_each_member's_sign": {"agree": 3, "disagree": 0}, "on_each_pair's_order": {"agree": 0, "disagree": 3}, "mean_difference": -0.0967, "mean_absolute_difference_as_percent_of_the_mean_size": 6.1, "mean_absolute_difference_in_changes_between_members_as_percent_of_their_mean_size": 333.3}, "PBEsol against r²SCAN+rVV10": {"on_each_member's_sign": {"agree": 3, "disagree": 0}, "on_each_pair's_order": {"agree": 2, "disagree": 0, "too_close_to_tell": 1}, "mean_difference": 0.0633, "mean_absolute_difference_as_percent_of_the_mean_size": 3.0, "mean_absolute_difference_in_changes_between_members_as_percent_of_their_mean_size": 44.4}, "LDA against r²SCAN+rVV10": {"on_each_member's_sign": {"agree": 3, "disagree": 0}, "on_each_pair's_order": {"agree": 3, "disagree": 0}, "mean_difference": -0.00667, "mean_absolute_difference_as_percent_of_the_mean_size": 2.2, "mean_absolute_difference_in_changes_between_members_as_percent_of_their_mean_size": 155.6}}}, {"quantity": "the polar phase's d33 with its plane clamped, in pm/V", "methods_and_checks": ["DFT, for one domain at 0 K, from structures that the learned potential PET-MAD proposed. Each functional has its own relaxations. Signs are for an axis along the polarisation, as counted from the fluorite structure. This quantity wasn't checked against measurements in HfO2 or ZrO2."], "members": [{"member": "Hf0.5Zr0.5O2", "r²SCAN+rVV10": -6.43, "r²SCAN": -6.84, "PBEsol": -6.45, "LDA": -6.45}, {"member": "HfO2", "r²SCAN+rVV10": -6.07, "r²SCAN": -7.08, "PBEsol": -6.26, "LDA": -5.91}, {"member": "ZrO2", "r²SCAN+rVV10": -6.75, "r²SCAN": -6.62, "PBEsol": -6.76, "LDA": -7.07}], "agreement": {"margin": 0.05, "all methods": {"on_each_member's_sign": {"agree": 3, "disagree": 0}, "on_each_pair's_order": {"agree": 0, "disagree": 3}}, "r²SCAN against r²SCAN+rVV10": {"on_each_member's_sign": {"agree": 3, "disagree": 0}, "on_each_pair's_order": {"agree": 0, "disagree": 3}, "mean_difference": -0.43, "mean_absolute_difference_as_percent_of_the_mean_size": 8.1, "mean_absolute_difference_in_changes_between_members_as_percent_of_their_mean_size": 167.6}, "PBEsol against r²SCAN+rVV10": {"on_each_member's_sign": {"agree": 3, "disagree": 0}, "on_each_pair's_order": {"agree": 3, "disagree": 0}, "mean_difference": -0.0733, "mean_absolute_difference_as_percent_of_the_mean_size": 1.1, "mean_absolute_difference_in_changes_between_members_as_percent_of_their_mean_size": 26.5}, "LDA against r²SCAN+rVV10": {"on_each_member's_sign": {"agree": 3, "disagree": 0}, "on_each_pair's_order": {"agree": 3, "disagree": 0}, "mean_difference": -0.06, "mean_absolute_difference_as_percent_of_the_mean_size": 2.6, "mean_absolute_difference_in_changes_between_members_as_percent_of_their_mean_size": 70.6}}}, {"quantity": "the tetragonal phase's static permittivity normal to the film, with its fourfold axis in the film's plane", "methods_and_checks": ["DFT, for one domain at 0 K, from structures that the learned potential PET-MAD proposed. Each functional has its own relaxations. Against measurements, the static permittivity of stress-free cells in r²SCAN+rVV10 had errors of −31 to +145% (8 values) in HfO2 and its alloys and −11 to +27% (6 values) in ZrO2 and its alloys."], "members": [{"member": "Hf0.5Zr0.5O2", "note": "In every method the tetragonal cell has distorted with the cell's own period, and only 22 to 41% of the Hf and Zr that could have eight bonds keep them. That can halve its permittivity.", "r²SCAN+rVV10": 41.9, "r²SCAN": 42.2, "PBEsol": 46.6, "LDA": 48.2}, {"member": "HfO2", "note": "In every method the tetragonal cell has distorted with the cell's own period, and only 15 to 18% of the Hf and Zr that could have eight bonds keep them. That can halve its permittivity.", "r²SCAN+rVV10": 33.2, "PBEsol": 35.4, "LDA": 33.7}], "agreement": {"margin": 0.4, "all methods": {"on_each_member's_sign": {"agree": 2, "disagree": 0}, "on_each_pair's_order": {"agree": 1, "disagree": 0}}, "PBEsol against r²SCAN+rVV10": {"on_each_member's_sign": {"agree": 2, "disagree": 0}, "on_each_pair's_order": {"agree": 1, "disagree": 0}, "mean_difference": 3.45, "mean_absolute_difference_as_percent_of_the_mean_size": 9.2, "mean_absolute_difference_in_changes_between_members_as_percent_of_their_mean_size": 28.7}, "LDA against r²SCAN+rVV10": {"on_each_member's_sign": {"agree": 2, "disagree": 0}, "on_each_pair's_order": {"agree": 1, "disagree": 0}, "mean_difference": 3.4, "mean_absolute_difference_as_percent_of_the_mean_size": 9.1, "mean_absolute_difference_in_changes_between_members_as_percent_of_their_mean_size": 66.7}}}, {"quantity": "the monoclinic phase's static permittivity normal to the film, with its long axis (when stress-free) in the film's plane and its twofold axis in the film's plane", "methods_and_checks": ["DFT, for one domain at 0 K, from structures that the learned potential PET-MAD proposed. Each functional has its own relaxations. Against measurements, the static permittivity of stress-free cells in r²SCAN+rVV10 had errors of −31 to +145% (8 values) in HfO2 and its alloys and −11 to +27% (6 values) in ZrO2 and its alloys."], "members": [{"member": "Hf0.5Zr0.5O2", "r²SCAN+rVV10": 20.9, "r²SCAN": 21.4, "PBEsol": 22.1, "LDA": 20.9}, {"member": "HfO2", "r²SCAN+rVV10": 19.6, "r²SCAN": 20.1, "PBEsol": 20.8, "LDA": 19.8}, {"member": "ZrO2", "r²SCAN+rVV10": 22.2, "r²SCAN": 22.7, "PBEsol": 23.3, "LDA": 21.9}], "agreement": {"margin": 0.2, "all methods": {"on_each_member's_sign": {"agree": 3, "disagree": 0}, "on_each_pair's_order": {"agree": 3, "disagree": 0}}, "r²SCAN against r²SCAN+rVV10": {"on_each_member's_sign": {"agree": 3, "disagree": 0}, "on_each_pair's_order": {"agree": 3, "disagree": 0}, "mean_difference": 0.5, "mean_absolute_difference_as_percent_of_the_mean_size": 2.4, "mean_absolute_difference_in_changes_between_members_as_percent_of_their_mean_size": 0.0}, "PBEsol against r²SCAN+rVV10": {"on_each_member's_sign": {"agree": 3, "disagree": 0}, "on_each_pair's_order": {"agree": 3, "disagree": 0}, "mean_difference": 1.17, "mean_absolute_difference_as_percent_of_the_mean_size": 5.6, "mean_absolute_difference_in_changes_between_members_as_percent_of_their_mean_size": 3.8}, "LDA against r²SCAN+rVV10": {"on_each_member's_sign": {"agree": 3, "disagree": 0}, "on_each_pair's_order": {"agree": 3, "disagree": 0}, "mean_difference": -0.0333, "mean_absolute_difference_as_percent_of_the_mean_size": 0.8, "mean_absolute_difference_in_changes_between_members_as_percent_of_their_mean_size": 19.2}}}]}